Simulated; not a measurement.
{"formula": "Ca2CoNi3As4", "space_group": "P-4m2", "property": "magnetic ground state among collinear orders", "method": {"name": "r²SCAN", "program": "dft", "known_error": "On metals of V to Ni other than oxides and halides in our tests, it told rightly whether a magnet has a net moment or is an antiferromagnet in 82 of 96, made strong magnets' net moments 14% too large on average, and gave moments to 13 of 22 that have no magnetic order. Its competing phases and elements may have used any of our builds. Put on one zero, their energies agreed within 0.13 meV per atom in nine of ten, but about one magnetic run in fifty ended in another state."}, "notes": ["The moments are spins alone, and a site's is that within a sphere whose radius is about 0.4 of its atom's shortest bond.", "A label such as Ni1 counts that element's sites, in the structure's order.", "Moments that are too large can reverse the polarisation's sign, as they do in iron.", "r²SCAN puts the magnetic metals Cr, Fe and Co too low in energy beside many of their compounds, so one that has been made can seem unstable, most of all where that element is among its competing phases.", "In our tests r²SCAN made most magnetic metals' net moments too large, a few by over half. A weak moment can be several times too large, and even a large one may not be real."], "caution": "Some of these results are doubtful; see the notes after them.", "values": {"magnetic_order": "ferromagnetic", "kind_of_order_is_decided_in_this_method": false, "net_moment_μB_per_formula_unit": 1.92, "magnetisation_T": 0.14, "site_moments_μB": {"Co": 1.5, "Ni1": 0.34}, "spin_polarisation_at_fermi_level_percent": -11, "list_of_orders": [{"order": "parallel spins", "energy_meV_per_magnetic_atom": 0}, {"order": "spins opposed in none of the Co–Co pairs at 4.10 Å and all at 9.62 Å", "energy_meV_per_magnetic_atom": 2.8}, {"order": "spins opposed in all of the Co–Co pairs at 4.10 Å and all at 9.62 Å", "energy_meV_per_magnetic_atom": 4.3}, {"order": "spins opposed in all of the Co–Co pairs at 4.10 Å and none at 9.62 Å", "energy_meV_per_magnetic_atom": 24}]}, "structure": {"cell": {"a": 4.104, "c": 9.62}, "sites": [["Ca", "2g", 0, 0.5, 0.2495], ["Co", "1a", 0, 0, 0], ["Ni", "1b", 0.5, 0.5, 0], ["Ni", "2g", 0, 0.5, 0.6218], ["As", "1c", 0.5, 0.5, 0.5], ["As", "1d", 0, 0, 0.5], ["As", "2g", 0, 0.5, 0.8676]], "relaxed_in": "r²SCAN", "starting_structure": "a calculated one from the Alexandria database"}, "ground_state": {"method": "r²SCAN", "program": "dft", "energy_above_hull_meV_per_atom": 12}, "notes_on_the_results": {"notes": ["By their coarse meshes of k-points, the list's energies can be several meV off.", "The polarisation is averaged over about 0.1 eV, and is negative since it favours the minority spin.", "The magnetic order is undecided, since the lowest states are too close to rank with confidence. One of them has opposed spins and no net moment, and the values are for another.", "This is the lowest state found from nine collinear starts. The list's distances and energies, per Co, are from rougher runs with fewer k-points, on the structure relaxed from parallel spins. With the full k-points, and relaxed only where that promised a gain, the best other state lies 2.0 meV per Co higher. The list leaves out further states, from +44 up."]}}